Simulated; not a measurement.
{"fragment": "WH", "formula": "WH", "face": "W(110)", "about": "Part of a network of reactions for the thermal atomic layer deposition of W on itself. The slab was cut from the crystal at rev-vdW-DF2's lattice (a = 3.172 Å), and is 6.7 Å thick, with its lowest 50% of atoms held. In rev-vdW-DF2's tests of this slab with Cl, CO and an adatom, a finer k-mesh than the energies' moved an energy of adsorption by up to 0.04 eV (2.1%), a wider cell (where the site was the same) by 0.010 eV (0.5%), and more held layers by 0.02 eV (0.8%), where the percentages are of those energies' mean size.", "method": "Plane-wave PAW DFT. rev-vdW-DF2 made the structures and vibrations, from starts that learned potentials proposed, and r²SCAN+rVV10, optB88-vdW and RPBE are single points on those structures. optB88-vdW is close kin to rev-vdW-DF2, so their agreement shows little, and RPBE has no dispersion, so it binds large fragments too weakly. A star marks what is adsorbed. Each fragment is alone in its cell on a clean face, where a film that grows is crowded and rough. Energies are electronic, with no zero-point energy unless they say so. The slab is W64, with its lowest 32 atoms held, in a cell of 1.14 nm² by 22.5 Å, with a dipole correction. Its k-mesh is 3×3 for structures and 3×3 for energies, which are extrapolated from a Gaussian smearing of 0.2 eV. Each energy had a search for lower electronic states. rev-vdW-DF2's also tested for a magnet, and the other methods have spin only where it found one. Free molecules and solids were relaxed in rev-vdW-DF2 too, in cells and meshes of their own, and each method has one cutoff for them and the slab. Atoms count as bonded within 1.22 times the sum of their covalent radii plus 0.1 Å, and hollows of different stacking aren't told apart. Wavenumbers are with the slab held still, so by the reduced mass the stretch of a bond to one of its atoms is too low, by up to about half where that atom is much the lighter.", "search": "The learned potential PET-MAD relaxed 32 starts, which were made by docking it at random sites. It then tried 16 changes to the lowest. Another learned potential relaxed 48 more starts. DFT relaxed 3 of the proposed structures.", "known_errors": ["Against 9 binding energies of H, O and small molecules on Ru, Rh and Ir, derived from measurements, the mean absolute error was 0.33 eV (29% of the mean size) in rev-vdW-DF2, 0.49 (43%) in r²SCAN+rVV10, 0.33 (29%) in optB88-vdW and 0.29 (25%) in RPBE. In rev-vdW-DF2, all of them were too strong. RPBE's error is mostly that of NH₃ and two alkanes, which it binds too weakly or not at all. In rev-vdW-DF2, 7 differences between them of over 0.2 eV (0.61 on average) were 25% off, and 100% had the right sign. So rev-vdW-DF2 missed our pass mark (0.2 eV and 25%, with differences under 50% off and 85% right in sign). Trends between faces are barely tested. No measured case had a halogen, a precursor or a large ligand, or was on Mo or a compound.", "In all 26 whole reactions that were checked against tabulated enthalpies (of metal halides, carbonyls and RuO₄), all four methods put the way from the gaseous precursor to the film too far uphill, by a mean 1.6 to 1.9 eV a molecule (47% to 57% of the mean size). Their spread doesn't show this error, and how it's shared among the steps is unknown.", "A random 75 early fragments were searched again, about three times as hard and from another seed. In rev-vdW-DF2 that found a state over 0.1 eV lower (3% of a mean formation energy) in 6 of them, by at most 0.8 eV. The larger ones among them had had about 50 to 65 starts on PET-MAD, where later ones have 112."], "first_starts_that_became_something_else_on_PET-MAD": {"W* + H*": 6}, "formation_energy_eV": {"reaction": "W(solid) + 0.5 H2(g) → WH*", "rev-vdW-DF2": 0.82, "r²SCAN+rVV10": 0.83, "optB88-vdW": 0.77, "RPBE": 0.84, "range": "0.07 eV, 9% of their mean size (0.06 eV without RPBE)", "signs": "agree"}, "in_rev-vdW-DF2": {"bonded": "W to 4 W; H to 1 W", "bonds_to_the_slab_Å": {"W1–W(s)": [2.46, 2.47, 2.7, 3.0], "H2–W(s)": [1.86]}, "own_bonds_Å": {"W1–H2": 1.9}, "bader_charge_e": -0.35, "bader_charges_e": {"W1": 0.05, "H2": -0.4}, "work_function_eV": {"clean": 5.02, "with_it": 4.62}, "d_band_centre_of_the_bonded_atoms_when_clean_eV": 0.0, "largest_move_of_a_slab_atom_Å": 0.15, "wavenumbers_cm-1": "45 106 174 412 1087 1366", "poses_and_their_eV_above_it_on_the_structures_mesh": [["W to 4 W; H to 1 W", 0.0], ["W to 4 W; H to 2 W", 0.12]], "structure_Å": "W1 0.00 0.00 1.87; H2 1.54 -1.09 2.00; W(s) -1.08 -1.21 0.02; W(s) -1.96 1.39 0.08; W(s) 1.70 -1.20 0.15; W(s) 0.79 1.42 0.02"}, "run_times": ["a search for a fragment's poses with the learned potential PET-MAD (66 atoms): 81 s on 16 vCPUs (Intel Xeon).", "relaxations with a learned potential, and not DFT (66 atoms): 4 s on one shared H100.", "rev-vdW-DF2 relaxation of a slab, 4 runs (64 to 66 atoms): 78 to 405 s each on 16 vCPUs (AMD EPYC, Intel Xeon).", "rev-vdW-DF2 single point on a slab, with a search for lower electronic states, 3 runs (64 to 66 atoms): 35 to 406 s each on 16 vCPUs (AMD EPYC, Intel Xeon).", "r²SCAN+rVV10 single point on a slab, with a search for lower electronic states, 2 runs (64 to 66 atoms): 167 to 196 s each on 16 vCPUs (AMD EPYC, Intel Xeon).", "optB88-vdW single point on a slab, with a search for lower electronic states, 2 runs (64 to 66 atoms): 75 to 151 s each on 16 vCPUs (AMD EPYC, Intel Xeon).", "RPBE single point on a slab, with a search for lower electronic states, 2 runs (64 to 66 atoms): 36 to 56 s each on 16 vCPUs (AMD EPYC, Intel Xeon).", "rev-vdW-DF2 force constants of an adsorbate by finite differences in the DFT code (66 atoms): 298 s on 16 vCPUs (AMD EPYC)."]}